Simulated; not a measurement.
{"formula": "Cs3RbOCl2", "space_group": "Immm", "property": "relaxed structure and formation energy", "method": {"name": "r²SCAN+rVV10", "program": "dft"}, "notes": ["A learned potential took the relaxation's first steps, and DFT finished it. No distortion of lower symmetry was looked for, except any that an order of spins or orbitals brings, so the crystal may be unstable against one.", "The hull is built from a list of measured and predicted phases of these elements, in the same method. Most of those were relaxed by a learned potential and then loosely by DFT, which in a few left the potential's cell as it was.", "A label such as Cs1 counts that element's sites, in the structure's order.", "The formation energy is relative to bcc Cs, bcc Rb, O₂ molecules and Cl₂ molecules.", "Our list of phases has no other structure of this formula, so none was compared."], "caution": "Some of these results are doubtful; see the notes after them.", "structure": {"cell": {"a": 5.406, "b": 5.592, "c": 17.289}, "sites": [["Cs", "2a", 0, 0, 0], ["Cs", "4j", 0.5, 0, 0.3409], ["Rb", "2c", 0.5, 0.5, 0], ["O", "2d", 0.5, 0, 0.5], ["Cl", "4j", 0.5, 0, 0.135]], "relaxed_in": "r²SCAN+rVV10", "before_relaxation": {"source": "a calculated one from the Alexandria database", "space_group": "Immm", "cell": {"a": 5.551, "b": 5.781, "c": 17.709}, "sites": [["Cs", "2a", 0, 0, 0], ["Cs", "4j", 0.5, 0, 0.3418], ["Rb", "2c", 0.5, 0.5, 0], ["O", "2d", 0.5, 0, 0.5], ["Cl", "4j", 0.5, 0, 0.1364]]}}, "values": {"formation_energy_eV_per_atom": -1.789, "energy_above_hull_meV_per_atom": 58, "cohesive_energy_eV_per_atom": 3.02, "band_gap_eV": 0.77, "gap_is_direct": true, "least_direct_gap_eV": 0.77, "density_g_per_cm3": 3.63, "volume_Å3_per_atom": 37.33, "magnetic_order": "none", "dimensions_of_bonding": 3, "is_polar": false, "nearest_neighbours_Å": {"Rb–O": 2.7, "Cs–O": 2.75, "Cs–Cl": 3.56}, "neighbours": {"Cs1": "2 O at 2.80 Å (180° apart) and 4 Cl at 3.57 Å [CsO₂Cl₄ octahedron, angles 82 to 98°]", "Cs2": "1 O at 2.75 Å, 5 Cl (1 at 3.56 and 4 at 3.91 Å), 2 Rb at 3.86 Å and 2 Cs at 3.92 Å [CsOCl₅ octahedron, uneven bonds, angles 84 to 96°]", "Rb": "2 O at 2.70 Å (180° apart) and 4 Cl at 3.64 Å [RbO₂Cl₄ octahedron, uneven bonds, angles 80 to 100°]", "O": "2 Rb at 2.70 Å and 4 Cs (2 at 2.75 and 2 at 2.80 Å)", "Cl": "7 Cs (1 at 3.56, 2 at 3.57 and 4 at 3.91 Å) and 2 Rb at 3.64 Å"}, "lowest_mixture_of_other_formulas": [{"formula": "Cs3OCl", "space_group": "Pnma", "share_of_atoms": 0.595, "formation_energy_eV_per_atom": -1.672, "structure_is_from": "the Materials Project"}, {"formula": "Rb6OCl4", "space_group": "R-3c", "share_of_atoms": 0.262, "formation_energy_eV_per_atom": -1.976, "structure_is_from": "the Materials Project"}, {"formula": "CsCl", "space_group": "Pm-3m", "share_of_atoms": 0.143, "formation_energy_eV_per_atom": -2.341, "structure_is_from": "the Materials Project"}], "energy_above_that_mixture_meV_per_atom": 58}, "notes_on_the_results": {"notes": ["No moments survive from a start with parallel spins.", "The band gap is direct, at Γ.", "At its size, the gap in r²SCAN+rVV10 is typically 20 to 40% too narrow, by our tests, and can be under half the real one."], "on_the_method": {"known_error": "On compounds with a large volume per atom in our tests, it missed measured formation enthalpies by 0.06 eV per atom and volumes by 1.7% on average. Its competing phases and elements may have used any of our builds. Put on one zero, their energies agreed within 0.13 meV per atom in nine of ten, but about one magnetic run in fifty ended in another state."}}, "run_times": {"relaxation_and_ground_state": ["The learned potential PET-MAD, first guess at the structure, which DFT may not use (7 atoms): 9 s on 4 vCPUs (Intel Xeon).", "r²SCAN+rVV10 single point (7 atoms, 36 k-points, spin-polarised): 10 s on 4 vCPUs (Intel Xeon).", "r²SCAN+rVV10 relaxation (7 atoms, 72 k-points, 5 steps): 17 s on 4 vCPUs (Intel Xeon).", "r²SCAN+rVV10 relaxation (7 atoms, 147 k-points, 2 steps): 13 s on 16 vCPUs (Intel Xeon).", "r²SCAN+rVV10 single point with band energies (7 atoms, 120 k-points, bands at 91 k-points): 12 s on 16 vCPUs (Intel Xeon).", "r²SCAN+rVV10 single point with band energies (7 atoms, 120 k-points, bands at 4 k-points): 7 s on 4 vCPUs (AMD EPYC).", "Together these used 9.5 vCPU-minutes."]}}